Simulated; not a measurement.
{"formula": "Tl3MnCl5", "space_group": "I4/mcm", "property": "band gap", "method": {"name": "HSE06, without phonons or spin–orbit coupling, but for the values that name the coupling", "program": "dft", "known_error": "In our tests on 44 magnetic insulators of 3d metals, HSE06 missed the measured gap, mostly an edge of absorption, by 0.7 eV on average, and was usually too wide."}, "notes": ["Excitations within a partly filled d shell can absorb light far below this gap.", "That is with the moments along c, and is only an estimate, since a magnet's band edges may be other states in the two methods.", "Coordinates of k are in the reciprocal axes of the conventional cell.", "The remaining notes are on the crystal's structure and ground state.", "r²SCAN+U+rVV10 can choose the wrong magnetic order, or give one to a crystal that really has none."], "structure": {"cell": {"a": 8.175, "c": 14.925}, "sites": [["Tl", "4a", 0, 0, 0.25], ["Tl", "8h", 0.1542, 0.6542, 0], ["Mn", "4b", 0, 0.5, 0.25], ["Cl", "4c", 0, 0, 0], ["Cl", "16l", 0.161, 0.661, 0.347]], "relaxed_in": "r²SCAN+U+rVV10 (U = 1.7 eV on Mn)", "starting_structure": "a calculated one from the Alexandria database"}, "values": {"band_gap_eV": 3.92, "gap_type": "direct", "valence_top_at": "zone-boundary point k = (0, 0, 1)", "conduction_bottom_at": "zone-boundary point k = (0, 0, 1)", "least_direct_gap_eV": 3.92, "band_gap_with_spin_orbit_eV": 3.66, "sizes_of_the_largest_moments_within_atomic_spheres_μB": {"Mn": 4.32}}, "ground_state": {"method": "r²SCAN+U+rVV10", "program": "dft", "energy_above_hull_meV_per_atom": 27, "band_gap_eV": 3.42, "band_gap_with_spin_orbit_eV": 3.16, "magnetic_order": "antiferromagnetic"}, "notes_on_the_results": {"notes": ["The gap with spin–orbit coupling is HSE06's, less the 0.26 eV that the coupling takes from the gap in r²SCAN+U+rVV10 on this structure."]}, "run_times": {"this_property": ["HSE06 single point with band energies (18 atoms, 16 k-points, bands at 2 k-points, spin-polarised): 59 s on 16 vCPUs (AMD EPYC).", "PBEsol+U single point (18 atoms, 9 k-points, spin-polarised): 21 s on 4 vCPUs (Intel Xeon).", "HSE06 single point (18 atoms, 16 k-points, spin-polarised): 21 s on 16 vCPUs (AMD EPYC).", "Together these used 23 vCPU-minutes."]}}